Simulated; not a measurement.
{"formula": "CaCuO(AsO4)", "space_group": "P2_12_12_1", "property": "electric field gradients and quadrupole couplings", "method": {"name": "r²SCAN", "program": "dft", "known_error": "In our tests on 74 crystals, 83 quadrupole couplings of various elements lay typically 10% from the measured ones, and within 25% four times in five, though small ones can be far off."}, "notes": ["The gradients are for atoms at rest. Vzz is the tensor's principal value of largest size. A coupling is the size of eQVzz/h, for the isotope's tabulated quadrupole moment Q (Stone, IAEA, INDC(NDS)-0833, 2021). A site's number counts its element's sites in the structure's order.", "The remaining notes are on the crystal's structure and ground state.", "In our tests on oxides and fluorides of Cu or Ag that is beyond divalent, the gap in r²SCAN was typically 45 to 65% narrower than HSE06's, which may itself be too wide."], "values": {"sites": {"Ca": {"Vzz_1e21_V_per_m2": -2.53, "asymmetry": 0.49, "isotope": "43Ca", "quadrupole_coupling_size_MHz": 2.5, "highest_NQR_line_MHz": 0.522}, "Cu": {"Vzz_1e21_V_per_m2": -18.9, "asymmetry": 0.22, "Vzz_axis": "at 88° to its shortest bond (to O)", "isotope": "63Cu", "quadrupole_coupling_size_MHz": 100, "highest_NQR_line_MHz": 50.7}, "As": {"Vzz_1e21_V_per_m2": 14.0, "asymmetry": 0.23, "isotope": "75As", "quadrupole_coupling_size_MHz": 105, "highest_NQR_line_MHz": 53.0}, "O1": {"Vzz_1e21_V_per_m2": -14.7, "asymmetry": 0.09, "isotope": "17O", "quadrupole_coupling_size_MHz": 9.07, "highest_NQR_line_MHz": 2.72}, "O2": {"Vzz_1e21_V_per_m2": -12.0, "asymmetry": 0.74, "isotope": "17O", "quadrupole_coupling_size_MHz": 7.43, "highest_NQR_line_MHz": 2.05}, "O3": {"Vzz_1e21_V_per_m2": 12.7, "asymmetry": 0.15, "isotope": "17O", "quadrupole_coupling_size_MHz": 7.86, "highest_NQR_line_MHz": 2.35}, "O4": {"Vzz_1e21_V_per_m2": 13.0, "asymmetry": 0.26, "isotope": "17O", "quadrupole_coupling_size_MHz": 8.05, "highest_NQR_line_MHz": 2.38}, "O5": {"Vzz_1e21_V_per_m2": 13.1, "asymmetry": 0.04, "isotope": "17O", "quadrupole_coupling_size_MHz": 8.11, "highest_NQR_line_MHz": 2.43}}}, "structure": {"cell": {"a": 5.605, "b": 7.595, "c": 9.42}, "sites": [["Ca", "4a", 0.0187, 0.2069, 0.1702], ["Cu", "4a", 0.2481, 0.7498, 1], ["As", "4a", 0.0182, 0.5564, 0.695], ["O", "4a", 0.0019, 0.1394, 0.4171], ["O", "4a", 0.0022, 0.3538, 0.6027], ["O", "4a", 0.0803, 0.7128, 0.5753], ["O", "4a", 0.2456, 0.4606, 0.3022], ["O", "4a", 0.2476, 0.9308, 0.2314]], "relaxed_in": "r²SCAN", "starting_structure": "a calculated one from the Alexandria database"}, "ground_state": {"method": "r²SCAN", "program": "dft", "energy_above_hull_meV_per_atom": 71, "magnetic_order": "none"}, "notes_on_the_results": {"notes": ["By Löwdin's projections, Cu's d orbitals hold 9.14 electrons, and dxy + dx²−y² − (dxz + dyz)/2 − dz² is −0.72, with z along the axis of Vzz. These counts move charge from anions to cations, so they compare only between sites with like neighbours, and to about 0.03 electron. A positive imbalance makes Vzz more positive, but uneven p orbitals, which aren't counted, often outweigh it."]}, "run_times": {"this_property": ["r²SCAN single point with electric field gradients (32 atoms, 90 k-points): 18 s on 16 vCPUs (AMD EPYC).", "r²SCAN single point (32 atoms, 90 k-points): 27 s on 16 vCPUs (AMD EPYC).", "Together these used 12 vCPU-minutes."]}}